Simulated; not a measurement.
{"formula": "BiSc5Se4", "space_group": "Immm", "property": "Bader charges", "method": {"name": "r²SCAN, with Bader's analysis of the density", "program": "our DFT code", "known_error": "In our tests on over 100 crystals, our DFT code's and VASP's mean charges of an element differed by 0.01 e in the median, and by about 0.3 e at most, in perchlorates, where our DFT code's match a calculation with all the electrons."}, "notes": ["Sites are numbered by element in the order of the structure's list, and are given only where an element's atoms differ by 0.05 e or more.", "A Bader charge is not an oxidation state: in a salt it's usually smaller, and in an alloy it also counts how the atoms share the space.", "Our own script averages the atoms' charges, and gives any maximum of the density on a bond between two like atoms of a non-metal or metalloid to those atoms.", "Electrons between the atoms, as in an electride, count as an atom's unless the density has a maximum there.", "The values leave out spin–orbit coupling."], "structure": {"cell": {"a": 3.942, "b": 5.602, "c": 19.67}, "sites": [["Bi", "2a", 0, 0, 0], ["Sc", "2d", 0.5, 0, 0.5], ["Sc", "4j", 0.5, 0, 0.1108], ["Sc", "4j", 0.5, 0, 0.301], ["Se", "4i", 0, 0, 0.2047], ["Se", "4i", 0, 0, 0.3991]], "relaxed_in": "r²SCAN", "starting_structure": "a calculated one from the Alexandria database"}, "values": {"mean_charges_e": {"Bi": -1.58, "Sc": 1.57, "Se": -1.57}, "charges_of_unlike_sites_e": {"Se1": -1.6, "Se2": -1.54}, "mean_basin_volumes_Å3": {"Bi": 37.1, "Sc": 11.9, "Se": 30.2}}, "ground_state": {"method": "r²SCAN", "program": "our DFT code", "energy_above_hull_meV_per_atom": 63, "magnetic_order": "none"}, "run_times": {"this_property": ["Our DFT code, r²SCAN single point with Bader charges (10 atoms, 400 k-points): 28 s on 4 vCPUs (AMD EPYC)."]}}